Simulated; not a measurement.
{"formula": "Y6Ge2SbS3", "space_group": "C2/m", "property": "plasma frequency and Fermi velocity", "method": {"name": "r²SCAN", "program": "The DFT code and BoltzTraP2 26.3.1", "known_error": "In our tests on 28 metals, its plasma frequencies missed the measured ones by 13% in the median and were mostly too high, most of all in the magnets Fe and FeSn, at 1.7 and 2.6 times the measured."}, "notes": ["BoltzTraP2 interpolated the bands from 205 irreducible k-points. The sums over the Fermi surface are at 300 K, without spin–orbit coupling. The plasma frequency is Drude's, unscreened. All electrons are taken to have one mean free path λ, which isn't calculated. Correlations that make electrons heavier are left out."], "structure": {"cell": {"a": 17.809, "b": 4.102, "c": 8.187, "beta": 102.7}, "sites": [["Y", "4i", 0.1689, 0, 0.5812], ["Y", "4i", 0.1722, 0, 0.0937], ["Y", "4i", 0.4972, 0, 0.7352], ["Ge", "4i", 0.3334, 0, 0.6657], ["Sb", "2a", 0, 0, 0], ["S", "2c", 0, 0, 0.5], ["S", "4i", 0.3345, 0, 0.1663]], "relaxed_in": "r²SCAN", "starting_structure": "a calculated one from the Alexandria database"}, "values": {"plasma_frequency_eV": 3.11, "rms_fermi_velocity_1e5_m_per_s": 7.04, "resistivity_times_mean_free_path_1e-16_ohm_m2": 36.9, "lowest_plasma_frequency_eV": 2.64, "highest_plasma_frequency_eV": 3.45, "resistivity_times_mean_free_path_along_best_axis_1e-16_ohm_m2": 31.2, "resistivity_times_mean_free_path_along_worst_axis_1e-16_ohm_m2": 48.3}, "ground_state": {"method": "r²SCAN", "program": "dft", "energy_above_hull_meV_per_atom": 49, "magnetic_order": "none"}, "notes_on_the_results": {"notes": ["The plasma frequency is 3.45 eV along b, 3.18 normal to the ab plane and 2.64 along a, with a root mean square of 3.11. On their own k-mesh, these sums have 0.18 states per eV and atom at the Fermi level.", "The resistivity times λ is 31.2 × 10⁻¹⁶ Ω m² along b, 35.1 at 6° from the normal to the ab plane and 48.3 at 6° from a, with a harmonic mean of 36.9."]}, "run_times": {"this_property": ["r²SCAN single point with band energies, 3 runs (12 atoms, 160 k-points): from 11 s (bands at 205 k-points) to 18 s (bands at 320 k-points) on 16 vCPUs (AMD EPYC), summing to 42 s.", "BoltzTraP2, band interpolation and Boltzmann transport, 2 runs (12 atoms, 4 bands): 4 s (82 irreducible k-points) and 4 s (205 irreducible k-points) on 4 vCPUs (AMD EPYC).", "Together these used 12 vCPU-minutes."]}}